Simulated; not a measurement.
{"formula": "BaCaAl4O8", "space_group": "Imm2", "property": "spontaneous polarisation and its reversal", "method": {"name": "r²SCAN, by the Berry phase along a path from a relaxed non-polar structure, at 0 K", "program": "The DFT code, with our own scripts for that structure, the path, the branch and the barrier", "known_error": "In our tests on 22 ferroelectric phases, the polarisation at 0 K was typically 28% from the one measured at finite temperature and usually too high, by half or more in all five with barriers under 5 meV per atom. At worst it was 6.6 times the measured one in SrBi₂Ta₂O₉ and 3.5 times in Sn₂P₂S₆, or 1.9 and 2.3 times other published values, which we took up only after seeing those misses. No measurement tests the barrier or the field."}, "notes": ["The polarisation is the change from the reference, a non-polar structure halfway to the reversed crystal, on the one branch that the Berry phase follows over 7 points of a path from there to the crystal, which are interpolated and not relaxed. It is the charge that this route carries, and one that moves other atoms, or turns whole molecules, can give another size or the opposite sign.", "The reference was relaxed with its symmetry held, and is given with its own axes, origin and order of sites.", "The shifts of the crystal's sites run from the reference to the crystal, and are measured from the mean of the O atoms.", "The ideal field comes from the path's steepest slope of the energy against the polarisation, with the whole crystal turning over at once. Real crystals switch at far lower fields, by moving the walls between domains, if they don't break down first.", "References were sought only in the crystal's primitive cell. An antipolar order that needs a larger cell wasn't tried, and could lie far lower, even below the crystal.", "The remaining notes are on the crystal's structure and ground state.", "The gap in r²SCAN is typically 20 to 30% too narrow, by our tests."], "caution": "Some of these results are doubtful; see the notes after them.", "structure": {"cell": {"a": 8.147, "b": 9.03, "c": 5}, "sites": [["Ba", "2a", 0, 0, 0], ["Ca", "2b", 0, 0.5, 0.4321], ["Al", "8e", 0.2047, 0.333, 0.9572], ["O", "4c", 0.2046, 0, 0.5592], ["O", "4d", 0, 0.3304, 0.0639], ["O", "8e", 0.2077, 0.3253, 0.6048]], "relaxed_in": "r²SCAN", "starting_structure": "a calculated one, made by putting other elements into a structure from the Materials Project or the Crystallography Open Database and relaxing it with the learned potential PET-OMat"}, "values": {"spontaneous_polarisation_μC_per_cm2": 86.9, "switching_barrier_upper_bound_meV_per_atom": 100.0, "polar_well_depth_upper_bound_meV_per_atom": 91.1, "ideal_switching_field_upper_bound_MV_per_cm": 41.1, "its_components_along_the_axes_μC_per_cm2": {"c": -86.9}, "quanta_between_branches_μC_per_cm2": {"c": 43.6}, "shifts_along_the_polarisation_Å": {"Ba": 0.42, "Ca": 0.76, "Al": 0.63, "O1": 0.12, "O2": 0.1, "O3": -0.11}, "reference_band_gap_eV": 4.4, "reference_energy_above_the_crystal_meV_per_atom": 91.1, "reference_structure": {"space_group": "Immm", "cell": {"a": 3.941, "b": 8.697, "c": 9.959}, "sites": [["Ba", "2a", 0, 0, 0], ["Ca", "2d", 0.5, 0, 0.5], ["Al", "8l", 0, 0.2011, 0.3396], ["O", "4h", 0, 0.2937, 0.5], ["O", "4i", 0, 0, 0.3586], ["O", "8l", 0, 0.283, 0.1748]]}}, "ground_state": {"method": "r²SCAN", "program": "dft", "energy_above_hull_meV_per_atom": 0, "magnetic_order": "none"}, "notes_on_the_results": {"notes": ["The path has a hump, 64% of the way from the crystal to the reference. It may be far smaller or absent on a better path, and another route could be easier. Without the hump, the barrier would be the reference's own height.", "The path has a gap at every point that was calculated.", "The search went on to far references, which take a large shear, or a shift of over 1.2 Å for some atom or 0.56 Å as a root mean square. Their paths' values are printed only for comparison, since a real crystal may well not switch by so long a route.", "A far one, in space group I-4m2, lies 109 meV per atom above the crystal. Its unrelaxed path's barrier is 202 meV per atom, and it carries 21.6 μC/cm².", "A far one, in space group I-4m2, lies 227 meV per atom above the crystal. Its unrelaxed path's barrier is 227 meV per atom, and it carries 65.2 μC/cm²."]}, "run_times": {"this_property": ["r²SCAN relaxation, 6 runs (14 atoms): from 5 s (45 k-points, 2 steps) to 27 s (45 k-points, 8 steps) on 4 vCPUs (AMD EPYC), summing to 85 s.", "r²SCAN single point, 3 runs (14 atoms): from 9 s (288 k-points) to 12 s (320 k-points) on 4 vCPUs (AMD EPYC), summing to 31 s.", "r²SCAN single point with band energies (14 atoms, 72 k-points, bands at 100 k-points): 5 s on 16 vCPUs (AMD EPYC).", "r²SCAN single point with band energies, 5 runs (14 atoms): from 5 s (72 k-points, bands at 4 k-points) to 12 s (48 k-points, bands at 67 k-points) on 4 vCPUs, summing to 46 s.", "r²SCAN single point with Berry-phase polarisation, 28 runs (14 atoms): from 9 s (5×5×5 k-mesh) to 53 s (7×7×7 k-mesh) on 4 vCPUs, summing to 9.6 min.", "The learned potential PET-OMat, screening of polarisation-switching paths (14 atoms, 2 paths): 14 s on 4 vCPUs (AMD EPYC).", "Together these used 51 vCPU-minutes."]}}